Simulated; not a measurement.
{"formula": "LiLa2MoO6", "space_group": "P2_1/c", "property": "dielectric response", "method": {"name": "r²SCAN+U (U = 2.7 eV on Mo) finite displacements for the vibrations and the Born charges, by forces and Berry phases, and HSE06 perturbation theory for the electronic permittivity, at 0 K, in its magnetic order", "program": "dft", "known_error": "In our tests of this method on magnetic insulators in which HSE06 gave a value, most of them with a U, the electronic permittivity was typically 5% from the measured one (12 crystals, whose mean errors reached 10%), and the static one typically 7% (15, many measured at room temperature, whose mean errors reached 21%), but no tested crystal had a moment on a 4d or 5d metal."}, "notes": ["Perturbation theory here doesn't take r²SCAN with spin, so the electronic permittivity is HSE06's, on the same structure.", "The indices and the reflectance, at normal incidence, hold well below the gap and above the vibrations, and the polarisability is by Clausius and Mossotti's relation. A single permittivity is a mean over directions, and the single index and the reflectance follow from the mean electronic permittivity. The principal indices are listed lowest first, and the birefringence is their spread.", "Tensors have x along a and y in the plane of a and b, and a Born tensor is that of the atom at its site's listed position, with a row for each direction of the field. An element's sites are numbered in the structure's order.", "The listed frequencies are harmonic, at Γ and transverse, with each degenerate set given once. Stability away from Γ wasn't calculated.", "The remaining notes are on the crystal's structure and ground state.", "The gap in r²SCAN+U may be too narrow, but a U on Mo or W can also open a gap in a crystal that is really a metal.", "r²SCAN+U can choose the wrong magnetic order, or give one to a crystal that really has none.", "A U can give moments to a compound with one d electron that really has none, as it does the metal SrVO₃, and VO₂, whose ions really pair."], "caution": "Some of these results are doubtful; see the notes after them.", "values": {"static_permittivity": 28.4, "electronic_permittivity": 4.67, "ionic_permittivity": 23.7, "refractive_index": 2.16, "principal_refractive_indices": [2.128, 2.159, 2.197], "birefringence": 0.068, "reflectance_below_the_gap": 0.135, "electronic_polarisability_Å3_per_formula_unit": 16.6, "static_permittivity_tensor": [[30.1, 0, 1.0], [0, 29.0, 0], [1.0, 0, 26.1]], "electronic_permittivity_tensor": [[4.75, 0, 0.13], [0, 4.66, 0], [0.13, 0, 4.6]], "born_charges_e": [{"site": "Li", "mean": 1.39, "tensor": [[1.36, 0.08, -0.1], [-0.09, 1.44, 0.04], [0.12, 0.01, 1.37]]}, {"site": "La", "mean": 4.27, "tensor": [[4.47, 0.27, 0.31], [0.25, 4.28, 0.2], [-0.18, 0.48, 4.07]]}, {"site": "Mo", "mean": 5.69, "tensor": [[5.76, 0.45, -0.21], [1.19, 5.82, 0.01], [0.88, 0.41, 5.48]]}, {"site": "O1", "mean": -2.56, "tensor": [[-3.16, 0.24, -0.42], [0.24, -2.24, 0.18], [-0.46, 0.04, -2.28]]}, {"site": "O2", "mean": -2.66, "tensor": [[-2.31, -0.61, -0.38], [-0.65, -3.45, -0.63], [-0.43, -0.59, -2.23]]}, {"site": "O3", "mean": -2.59, "tensor": [[-2.56, 0.23, 0.64], [0.23, -2.22, 0.25], [0.56, 0.33, -2.99]]}], "infrared_active_frequencies_cm-1": [76, 84, 94, 150, 156, 158, 174, 176, 180, 227, 237, 262, 272, 277, 285, 286, 299, 314, 320, 330, 336, 349, 359, 363, 397, 426, 436, 523, 529, 537, 554, 565, 607], "permittivity_that_each_adds": [0.03, 0.01, 0.05, 4.2, 3.71, 5.0, 0.06, 0.0, 1.05, 0.33, 0.6, 1.03, 0.03, 1.34, 0.59, 0.2, 0.24, 1.45, 0.17, 0.88, 0.23, 0.11, 0.48, 0.82, 0.23, 0.02, 0.05, 0.27, 0.11, 0.12, 0.12, 0.15, 0.08], "other_optical_frequencies_cm-1": [94, 99, 121, 134, 135, 163, 177, 192, 209, 241, 264, 277, 303, 341, 387, 388, 414, 435, 490, 517, 535, 594, 706, 715], "highest_polar_longitudinal_frequency_cm-1": 700}, "structure": {"cell": {"a": 5.585, "b": 5.666, "c": 9.655, "beta": 124.3}, "sites": [["Li", "2a", 0, 0, 0], ["La", "4e", 0.2359, 0.0512, 0.7445], ["Mo", "2d", 0.5, 0, 0.5], ["O", "4e", 0.1636, 0.1939, 0.4541], ["O", "4e", 0.269, 0.7228, 0.4537], ["O", "4e", 0.3444, 0.0242, 0.2562]], "relaxed_in": "r²SCAN+U (U = 2.7 eV on Mo)", "starting_structure": "a measured one from the Crystallography Open Database"}, "ground_state": {"method": "r²SCAN+U", "program": "dft", "energy_above_hull_meV_per_atom": 0, "magnetic_order": "ferromagnetic"}, "notes_on_the_results": {"notes": ["Of the 23.7 that the ions add to the mean permittivity, 5.00 comes from the vibration at 158 cm⁻¹ (kinetic energy 47% O, 35% La and 17% Mo), 4.20 from that at 150 cm⁻¹ (41% O, 37% La and 22% Mo) and 3.71 from that at 156 cm⁻¹ (34% Mo, 32% O and 31% La). The polar vibrations' mean frequency, weighted by what each adds and taken over inverse squares, is 187 cm⁻¹.", "The lowest optical vibration's kinetic energy is 71% La, 16% Mo and 12% O, and the highest one's 100% O.", "Where the gap without exact exchange is narrow or closed, as it is here, HSE06's electronic permittivity can be far off.", "The structure's symmetry forbids piezoelectricity.", "For comparison, the crystal was relaxed again and calculated wholly in PBEsol, with a U of 4.38 eV on Mo. Its volume there is 1.9% smaller. Its gap on the k-mesh is then 1.31 eV. That gives a mean electronic permittivity of 5.45 and a static one of 28.3, with the lowest vibration at 75 cm⁻¹. That relaxation, and any run in PBEsol with phonons or Berry phases, count in this record's times, but not in its values."]}, "run_times": {"this_property": ["r²SCAN+U finite-difference Γ-point phonons with their ground state (20 atoms, 96 k-points, spin-polarised): 23 min on 16 vCPUs (Intel Xeon).", "r²SCAN+U single point with Berry-phase polarisation, 31 runs (20 atoms, 245 k-points, spin-polarised): 69 s to 3.6 min each on 16 vCPUs (Intel Xeon), summing to 66 min.", "HSE06 single point (20 atoms, 36 k-points, spin-polarised): 5.9 min on 16 vCPUs (Intel Xeon).", "HSE06 DFPT permittivity and Born charges with their ground state (20 atoms, 36 k-points, further k-points of its own for the field's response, spin-polarised): 13 min on 32 vCPUs (Intel Xeon).", "PBEsol+U single point, 5 runs (20 atoms, spin-polarised): from 10 s (24 k-points, light settings) to 51 s (150 k-points) on 4 vCPUs, summing to 1.8 min.", "PBEsol+U search for the lowest filling of the orbitals, 2 runs (20 atoms, 12 k-points, spin-polarised, light settings): 11 s to 3.0 min each on 4 vCPUs (Intel Xeon 6975P-C).", "PBEsol+U relaxation (20 atoms, 36 k-points, spin-polarised, 8 steps): 32 s on 4 vCPUs (AMD EPYC 9R45).", "PBEsol+U single point with band energies, 4 runs (20 atoms, 150 k-points, spin-polarised): from 37 s (bands at 98 k-points) to 51 s (bands at 31 k-points) on 4 vCPUs, summing to 2.8 min.", "PBEsol+U DFPT Γ-point phonons, permittivity and Born charges with their ground state (20 atoms, 96 k-points, further k-points of its own for the field's response, spin-polarised): 5.3 min on 16 vCPUs (Intel Xeon).", "Together these used 34 vCPU-hours."]}}